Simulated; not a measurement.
{"formula": "CrZrO4", "space_group": "P1", "property": "magnetic ordering temperature, exchange couplings and magnons", "method": {"name": "r²SCAN+U (U = 1 eV on Cr) fit to collinear orders' energies, with a classical Monte Carlo", "program": "The DFT code and UppASD 6.0.2", "known_error": "On oxides and fluorides with a U it was mostly too low, and came within a quarter of the measured ordering temperature for 7 of 9 in our first test but only 1 of 11 in a second, where it gave 0.1 to 2 times the measured one, and it was far too high for a ferromagnetic iodide."}, "notes": ["The couplings are from the energies of collinear orders, with the relaxed crystal held. 23 runs were made, in cells of up to 48 atoms. The k-meshes have 36 to 72 points.", "The Curie–Weiss temperature is much rougher than an ordering temperature, and can have the wrong sign where couplings compete.", "A coupling's neighbours are the number of such pairs that an atom of its first site has, on average.", "With the same couplings, quantum spins S would have mean-field and Curie–Weiss temperatures (S + 1)/S times as large as these classical ones.", "With a U the couplings and magnons may still be too strong. Classical spins order too low, which can hide that in the temperature.", "An element's sites are numbered as they come in the structure.", "The remaining notes are on the crystal's structure and ground state.", "r²SCAN+U can choose the wrong magnetic order, or give one to a crystal that really has none."], "caution": "Some of these results are doubtful; see the notes after them.", "structure": {"cell": {"a": 4.735, "b": 4.859, "c": 11.588, "alpha": 90.51, "beta": 90.6, "gamma": 90.01}, "sites": [["Cr", "1a", 0, 0, 0], ["Cr", "1a", 0.0017, 0.5059, 0.1442], ["Cr", "1a", 0.504, 0.9711, 0.5004], ["Cr", "1a", 0.5254, 0.4897, 0.6439], ["Zr", "1a", 0.0117, 0.4672, 0.409], ["Zr", "1a", 0.0251, 0.9939, 0.7351], ["Zr", "1a", 0.494, 0.497, 0.9089], ["Zr", "1a", 0.5083, 0.0104, 0.2354], ["O", "1a", 0.2276, 0.8232, 0.8823], ["O", "1a", 0.23, 0.3301, 0.2624], ["O", "1a", 0.2363, 0.2969, 0.0241], ["O", "1a", 0.2366, 0.7991, 0.1221], ["O", "1a", 0.2834, 0.7873, 0.6213], ["O", "1a", 0.2947, 0.3198, 0.7611], ["O", "1a", 0.2914, 0.2979, 0.5211], ["O", "1a", 0.2932, 0.8263, 0.386], ["O", "1a", 0.7294, 0.6435, 0.7582], ["O", "1a", 0.7318, 0.1457, 0.3833], ["O", "1a", 0.7349, 0.1656, 0.6243], ["O", "1a", 0.743, 0.6755, 0.5219], ["O", "1a", 0.7849, 0.6753, 0.0185], ["O", "1a", 0.7852, 0.1765, 0.1236], ["O", "1a", 0.7921, 0.1467, 0.8864], ["O", "1a", 0.7907, 0.649, 0.2569]], "relaxed_in": "r²SCAN+U (U = 1 eV on Cr)", "starting_structure": "a calculated one from the Materials Project"}, "values": {"curie_temperature_K": 23, "mean_field_temperature_K": 52, "curie_weiss_temperature_K": 50, "model_keeps_the_order": true, "magnon_bandwidth_meV": 36, "spin_wave_stiffness_meV_Å2": 17, "exchange_stiffness_pJ_per_m": 0.21, "mean_spins_with_what_they_induce_μB": {"Cr1": 2.0, "Cr2": 2.0, "Cr3": 2.0, "Cr4": 2.0}, "chief_couplings": [{"pair": "Cr3–Cr4", "distance_Å": 2.88, "neighbours": 1, "J_meV": 10.4}, {"pair": "Cr3–Cr4", "distance_Å": 3.01, "neighbours": 1, "J_meV": -4.6}, {"pair": "Cr1–Cr2", "distance_Å": 2.96, "neighbours": 1, "J_meV": 1.7}, {"pair": "Cr2–Cr2", "distance_Å": 4.73, "neighbours": 2, "J_meV": 3.7}, {"pair": "Cr1–Cr1", "distance_Å": 4.86, "neighbours": 2, "J_meV": 3.0}, {"pair": "Cr3–Cr3", "distance_Å": 4.86, "neighbours": 2, "J_meV": 2.6}, {"pair": "Cr4–Cr4", "distance_Å": 4.86, "neighbours": 2, "J_meV": 3.7}, {"pair": "Cr2–Cr3", "distance_Å": 5.24, "neighbours": 1, "J_meV": 1.4}, {"pair": "Cr2–Cr3", "distance_Å": 5.27, "neighbours": 1, "J_meV": 1.1}, {"pair": "Cr1–Cr4", "distance_Å": 5.27, "neighbours": 1, "J_meV": 1.6}, {"pair": "Cr1–Cr4", "distance_Å": 5.27, "neighbours": 1, "J_meV": 1.0}]}, "ground_state": {"method": "r²SCAN+U", "program": "dft", "energy_above_hull_meV_per_atom": 78, "magnetic_order": "ferromagnetic"}, "notes_on_the_results": {"notes": ["They are fitted to E = −Σ J e·e over pairs of unit vectors, so a positive J favours parallel spins. There are 16 couplings, out to 5.3 Å, which take in those of longer bonds. Of the couplings, 5 are too small to tell from none, and taken as none. The fit misses the energies by 0.42 meV per spin, where those energies span 14 meV per spin. So large a misfit could hide weak couplings that matter, so the results are rough.", "All of one atom's couplings add up to: Cr1 +10.4, Cr2 +11.6, Cr3 +13.5, Cr4 +15.8 meV.", "In the model this order is stable against every small turn, so no spiral, canting or other order lies lower.", "The magnons are from linear spin-wave theory without anisotropy. Their stiffness is the geometric mean of three principal values that run from 8.9 to 29 meV Å².", "The remaining notes are on the crystal's structure and ground state.", "In our tests on oxides of tetravalent or pentavalent Cr, so narrow a gap in r²SCAN with a U was typically a quarter of HSE06's. So it may be several times too narrow, though the only one that we could set against measurement was too wide."]}, "run_times": {"this_property": ["r²SCAN+U single point, 23 runs (spin-polarised): from 17 s (24 atoms, 72 k-points) to 71 s (48 atoms, 40 k-points) on 16 vCPUs (AMD EPYC), summing to 20 min.", "UppASD, classical Heisenberg Monte Carlo temperature scan with the model's ground state and spin waves (4 spins and 11 couplings per cell, supercells of some thousands of spins): 15 s on 16 vCPUs (Intel Xeon).", "Together these used 5.4 vCPU-hours."]}}